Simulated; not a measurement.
{"formula": "LiTi2N3", "space_group": "Immm", "property": "orbital make-up of the electronic states", "method": {"name": "r²SCAN, with Löwdin's projections of the states", "program": "our DFT code", "known_error": "In our tests on 61 crystals, our DFT code and VASP agreed within 0.05 eV on a centre and 1 point on a share nine times in ten, but another choice of orbitals often changes a share by 10 to 60% of itself, and typically moves a centre by 0.1 eV, or by 0.3 for an early metal's d and 0.7 for a metal's p."}, "notes": ["Our DFT code projects the states on free atoms' orbitals, made orthogonal by Löwdin's method, and our own script averages over energy, so counts and shares are approximate.", "A shell's centre is the mean energy of the middle 80% of its filled states, over all its element's atoms, and its marks are the means around their 10% and 90% points. Its count includes its share of the bonds, so a formally empty shell has one too.", "What a shell has below the lowest energy that is counted, as in the 2s bands of N, O and F, is left out, so its count can be short.", "Energies are from the valence-band top, and states are counted down to −12 eV. A shell may have gaps between its marks, so its centre is a mean and needn't be a level. Weight in a distant band can pull a mark far out, and the centre too.", "The shares of the highest filled and the lowest empty state are means over any states that are degenerate with them. Those within 0.3 eV can differ, since a flatter band nearby can outweigh that state.", "The rest of the states lies in shells that aren't named, such as most elements' outer s, or in no orbital, as between the atoms. Most metals' empty p shells aren't projected on, so their neighbours' counts and shares take in part of that weight."], "caution": "The crystal's structure or ground state is in some doubt; see the notes after the results.", "values": {"filled_shells": {"Ti 3d": {"electrons_per_atom": 2.2, "centre_eV": -3.65, "lower_mark_eV": -5.2, "upper_mark_eV": -1.8}, "N 2p": {"electrons_per_atom": 4.2, "centre_eV": -3.24, "lower_mark_eV": -5.1, "upper_mark_eV": -1.2}}, "shares_within_0.3_eV_of_the_valence_band_top_percent": {"N 2p": 92, "Ti 3d": 6, "the rest": 2}, "shares_within_0.3_eV_of_the_conduction_band_bottom_percent": {"Ti 3d": 69, "N 2p": 23, "the rest": 8}, "shares_of_the_highest_filled_state_percent": {"N 2p": 98, "the rest": 2}, "shares_of_the_lowest_empty_state_percent": {"Ti 3d": 68, "N 2p": 21, "the rest": 11}}, "structure": {"cell": {"a": 2.976, "b": 4.119, "c": 9.091}, "sites": [["Li", "2a", 0, 0, 0], ["Ti", "4i", 0, 0, 0.3372], ["N", "2d", 0.5, 0, 0.5], ["N", "4j", 0.5, 0, 0.1857]], "relaxed_in": "r²SCAN", "starting_structure": "a calculated one from the Open Quantum Materials Database"}, "ground_state": {"method": "r²SCAN", "program": "our DFT code", "energy_above_hull_meV_per_atom": 0, "magnetic_order": "none"}, "notes_on_the_results": {"notes": ["The remaining notes are on the crystal's structure and ground state.", "In r²SCAN, a gap as narrow as this crystal's is often half the real one, or less."]}, "run_times": {"this_property": ["Our DFT code, r²SCAN single point with density of states (6 atoms, 10×10×10 k-mesh, 20×20×20 k-mesh for the density of states): 16 s on 16 vCPUs (Intel Xeon)."]}}